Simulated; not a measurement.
{"formula": "Y6In3Al", "space_group": "P2_1/m", "property": "Bader charges", "method": {"name": "r²SCAN, with Bader's analysis of the density", "program": "our DFT code", "known_error": "In our tests on over 100 crystals, our DFT code's and VASP's mean charges of an element differed by 0.01 e in the median, and by about 0.3 e at most, in perchlorates, where our DFT code's match a calculation with all the electrons."}, "notes": ["Sites are numbered by element in the order of the structure's list, and are given only where an element's atoms differ by 0.05 e or more.", "A Bader charge is not an oxidation state: in a salt it's usually smaller, and in an alloy it also counts how the atoms share the space.", "Our own script averages the atoms' charges, and gives any maximum of the density on a bond between two like atoms of a non-metal or metalloid to those atoms.", "Electrons between the atoms, as in an electride, count as an atom's unless the density has a maximum there."], "caution": "The crystal's structure or ground state is in some doubt; see the notes after the results.", "values": {"mean_charges_e": {"Y": 1.23, "In": -1.76, "Al": -2.1}, "charges_of_unlike_sites_e": {"Y1": 1.35, "Y2": 1.32, "Y3": 0.99, "Y4": 1.17, "Y5": 1.27, "Y6": 1.3, "In1": -1.6, "In2": -2.12, "In3": -1.57}, "mean_basin_volumes_Å3": {"Y": 20.1, "In": 38.0, "Al": 37.0}}, "structure": {"cell": {"a": 9.294, "b": 5.276, "c": 11.594, "beta": 107.18}, "sites": [["Y", "2e", 0.0357, 0.25, 0.41], ["Y", "2e", 0.2631, 0.25, -0.002], ["Y", "2e", 0.3661, 0.25, 0.3276], ["Y", "2e", 0.3966, 0.25, 0.6221], ["Y", "2e", 0.6509, 0.25, 0.1808], ["Y", "2e", 0.8404, 0.25, 0.8291], ["In", "2e", 0.1202, 0.25, 0.7158], ["In", "2e", 0.723, 0.25, 0.5329], ["In", "2e", 0.9742, 0.25, 0.1166], ["Al", "2e", 0.5471, 0.25, 0.8929]], "relaxed_in": "r²SCAN", "starting_structure": "a calculated one from the Alexandria database"}, "ground_state": {"method": "r²SCAN", "program": "our DFT code", "energy_above_hull_meV_per_atom": 83, "magnetic_order": "antiferromagnetic", "kind_of_order_is_decided_in_this_method": false}, "notes_on_the_results": {"notes": ["The remaining notes are on the crystal's structure and ground state.", "The magnetic order is undecided, since the lowest states are too close to rank with confidence. DFT often gives a metal weak moments that the real one lacks, so this one's may not be real."]}, "run_times": {"this_property": ["Our DFT code, r²SCAN single point with Bader charges (40 atoms, 96 k-points, spin-polarised): 7.2 min on 16 vCPUs (Intel Xeon)."]}}